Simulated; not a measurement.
{"material": "amorphous Nb₀.₆P₀.₄O₂.₅ on 4H-SiC", "family": "amorphous insulators on GaN and silicon carbide", "design": {"channel": "4H-SiC", "host": "Nb", "guest": "P", "share": 0.4, "nitrogen": 0}, "what": "one cell of amorphous Nb₀.₆P₀.₄O₂.₅", "formula": "Nb18O75P12", "method": "Quenched from the melt with the learned potential PET-MAD, which also gave the vibrations, and relaxed with its cell in r²SCAN (our DFT code). The gap with vibrations is from one snapshot, so its difference from the gap at rest is noisy. A gap is at Γ. It passes over one filled level for every 20 anions, and up to as many empty ones that are spread over fewer than ten atoms. Our DFT code is version 0.2.0, and VASP is version 6.6.1, in our patched build r10. PET-MAD gives forces in two ways, as the gradient of its energy and by a quicker direct prediction, which needn't agree with it. This cell was quenched with the gradient, and the glasses in the method's own check against measurements with the direct forces. The optical permittivity is from r²SCAN in VASP.", "check_against_measurements": {"summary": "Barriers for holes were compared with 18 photoemission values from three groups, mostly of simple oxides on GaN. A change of insulator within one group's values was 0.63 eV off, against 1.03 eV for predicting no change, but among the metal oxides alone it was hardly better than predicting no change. Barriers for electrons failed the same check (1.6 eV off, no better than no change), and oxynitrides, the interface's own dipole and the other properties are unchecked.", "properties": {"barrier for holes": {"bar": "missed, with an error in a change of 0.63 eV, where 0.5 was allowed and predicting no change gives 1.03", "least_change_taken_as_resolved": "0.65 eV"}}, "failed": {"barrier for electrons": "an error in a change of 1.63 eV, against a bar of 0.50 and 1.60 for predicting no change"}}, "known_limit": "Against 12 measured cases on GaN and SiC, ten of this method's conduction edges were within about 0.8 eV, as often high as low. MgO's was about 3 eV too low, and that of an oxide of Al and Ti 1.5 eV too high. So a change in the barrier for electrons between insulators was no better than predicting none.", "caveats": ["By our own rule, a cell is partly crystallised if its cations' strongest Bragg peak is over half a perfect crystal's. Glassy ones have 0.15 to 0.4 of it, and some lie between.", "The hybrid's gaps of these glasses can miss those of real films by about 2 eV either way. Silica's is 9.9 eV against a measured 8.9 (Afanas'ev and Stesmans, 2000), and MgO's barriers on GaN are 2.3 eV for holes and 0.1 for electrons, against a measured 1.2 and 2.8 (Supardan and colleagues, 2019)."], "quench_ps": 13.8, "partly_crystallised": false, "density_g_cm3": 3.121, "optical_permittivity_zz": 3.138, "gap_ev": {"r2scan": 3.623, "hse06": 4.699, "dielectric_dependent_pbe0": 6.117, "dielectric_dependent_pbe0_with_vibrations": 5.807}, "cations": {"Nb": {"anions_around": 5.444, "median_bond_angstrom": 1.996}, "P": {"anions_around": 4.0, "median_bond_angstrom": 1.527}}, "largest_force_left_ev_angstrom": 0.019, "structure_from_learned_potential": {"lattice_angstrom": [[12.077, 0.0, 0.0], [0.0, 12.077, 0.0], [0.0, 0.0, 12.077]], "sites_fractional": [["Nb", 0.1778, 0.1138, 0.1519], ["O", 0.9358, 0.8656, 0.7206], ["O", 0.757, 0.3799, 0.8833], ["Nb", 0.0464, 0.2588, 0.3003], ["O", 0.52, 0.5361, 0.2965], ["O", 0.6379, 0.2912, 0.627], ["O", 0.9364, 0.0052, 0.5654], ["O", 0.7187, 0.4093, 0.4704], ["O", 0.3945, 0.3543, 0.3178], ["O", 0.3795, 0.6264, 0.138], ["O", 0.52, 0.2053, 0.8003], ["O", 0.363, 0.8096, 0.2812], ["O", 0.9754, 0.6614, 0.2419], ["O", 0.7648, 0.8886, 0.5894], ["P", 0.8901, 0.8921, 0.6038], ["Nb", 0.3788, 0.4998, 0.2345], ["O", 0.6498, 0.2922, 0.0322], ["O", 0.5934, 0.7084, 0.166], ["Nb", 0.7099, 0.7812, 0.2745], ["P", 0.1117, 0.557, 0.6876], ["O", 0.6949, 0.4997, 0.0434], ["Nb", 0.4846, 0.2919, 0.677], ["P", 0.3674, 0.0936, 0.5179], ["O", 0.3775, 0.5008, 0.9314], ["O", 0.104, 0.8227, 0.3723], ["O", 0.6915, 0.3998, 0.2439], ["O", 0.1171, 0.6209, 0.3939], ["P", 0.0622, 0.5225, 0.4523], ["O", 0.1231, 0.9701, 0.6765], ["O", 0.2142, 0.5375, 0.7561], ["O", 0.1109, 0.8466, 0.8937], ["O", 0.5278, 0.068, 0.2457], ["Nb", 0.3725, 0.7573, 0.6257], ["Nb", 0.1522, 0.8188, 0.0617], ["O", 0.3363, 0.354, 0.7177], ["O", 0.6605, 0.081, 0.9332], ["O", 0.6429, 0.0256, 0.4123], ["O", 0.0339, 0.3839, 0.1388], ["O", 0.4265, 0.3062, 0.9698], ["P", 0.6511, 0.0435, 0.2882], ["Nb", 0.7407, 0.2957, 0.3427], ["O", 0.9711, 0.4324, 0.9351], ["Nb", 0.6051, 0.9374, 0.5485], ["P", 0.9516, 0.4285, 0.0601], ["P", 0.7439, 0.328, 0.5659], ["O", 0.3034, 0.4166, 0.1082], ["O", 0.0497, 0.1711, 0.4277], ["Nb", 0.562, 0.1807, 0.9494], ["O", 0.2997, 0.8132, 0.0249], ["O", 0.5718, 0.2583, 0.3778], ["P", 0.7303, 0.3853, 0.0068], ["P", 0.4471, 0.0282, 0.1495], ["Nb", 0.9816, 0.7339, 0.391], ["P", 0.9273, 0.6745, 0.1255], ["O", 0.8206, 0.3779, 0.6552], ["O", 0.8546, 0.808, 0.3367], ["O", 0.265, 0.809, 0.7226], ["O", 0.2996, 0.7513, 0.4952], ["O", 0.4968, 0.4535, 0.1023], ["O", 0.3856, 0.1764, 0.416], ["O", 0.0674, 0.1969, 0.6576], ["O", 0.0805, 0.6791, 0.6878], ["O", 0.0217, 0.1447, 0.2005], ["O", 0.1911, 0.1683, 0.0236], ["O", 0.303, 0.5824, 0.3362], ["O", 0.4625, 0.1097, 0.0536], ["O", 0.7907, 0.2298, 0.5011], ["O", 0.7358, 0.6153, 0.2904], ["P", 0.402, 0.413, 0.0259], ["O", 0.4043, 0.1566, 0.6211], ["O", 0.2426, 0.0734, 0.5193], ["O", 0.4849, 0.9156, 0.113], ["O", 0.1949, 0.2406, 0.2549], ["O", 0.9443, 0.7995, 0.5336], ["O", 0.134, 0.5142, 0.5657], ["O", 0.1773, 0.7327, 0.1872], ["O", 0.6937, 0.9431, 0.2254], ["O", 0.496, 0.7215, 0.9499], ["O", 0.0189, 0.4822, 0.7264], ["O", 0.4014, 0.6135, 0.6742], ["O", 0.8244, 0.5837, 0.7924], ["O", 0.013, 0.7215, 0.045], ["O", 0.8194, 0.7347, 0.1231], ["Nb", 0.8741, 0.454, 0.7912], ["Nb", 0.0807, 0.0913, 0.5667], ["O", 0.4348, 0.99, 0.5002], ["O", 0.5131, 0.8233, 0.6174], ["O", 0.6077, 0.0382, 0.6451], ["O", 0.5195, 0.4365, 0.7452], ["Nb", 0.3769, 0.4903, 0.7729], ["O", 0.0715, 0.4122, 0.3967], ["Nb", 0.4472, 0.7553, 0.0782], ["Nb", 0.1028, 0.8379, 0.7461], ["O", 0.8863, 0.3048, 0.3049], ["Nb", 0.2498, 0.7369, 0.3318], ["O", 0.4484, 0.3461, 0.5195], ["O", 0.1278, 0.9551, 0.1201], ["O", 0.6328, 0.8034, 0.3956], ["O", 0.9073, 0.5481, 0.0898], ["Nb", 0.6381, 0.5487, 0.1981], ["O", 0.3301, 0.0424, 0.1916], ["O", 0.9483, 0.5745, 0.4727], ["O", 0.7207, 0.1464, 0.2659], ["P", 0.455, 0.2893, 0.4069], ["O", 0.8406, 0.3552, 0.0716]]}, "structure_after_r2scan": {"lattice_angstrom": [[11.95, 0.107, -0.511], [0.107, 11.897, -0.297], [-0.511, -0.297, 12.169]], "sites_fractional": [["Nb", 0.169, 0.1224, 0.1387], ["O", 0.9379, 0.8856, 0.7146], ["O", 0.7745, 0.3634, 0.8817], ["Nb", 0.0514, 0.2633, 0.3015], ["O", 0.5202, 0.5494, 0.289], ["O", 0.645, 0.3094, 0.6445], ["O", 0.9314, 0.0158, 0.5549], ["O", 0.7221, 0.4102, 0.484], ["O", 0.3904, 0.3677, 0.3292], ["O", 0.3668, 0.625, 0.1248], ["O", 0.5063, 0.2227, 0.811], ["O", 0.3305, 0.8663, 0.3257], ["O", 0.9872, 0.6689, 0.2339], ["O", 0.7641, 0.8936, 0.5753], ["P", 0.8911, 0.9039, 0.5953], ["Nb", 0.3753, 0.5002, 0.2381], ["O", 0.6639, 0.2677, 0.0166], ["O", 0.5852, 0.689, 0.1312], ["Nb", 0.6971, 0.7726, 0.2479], ["P", 0.1203, 0.5661, 0.7043], ["O", 0.6843, 0.4777, 0.0341], ["Nb", 0.4852, 0.3143, 0.6868], ["P", 0.3657, 0.107, 0.5178], ["O", 0.3627, 0.4422, 0.9315], ["O", 0.0933, 0.8314, 0.3767], ["O", 0.6825, 0.3867, 0.2485], ["O", 0.1283, 0.6292, 0.4206], ["P", 0.0701, 0.5277, 0.4603], ["O", 0.1274, 0.9794, 0.6693], ["O", 0.2341, 0.5683, 0.7664], ["O", 0.1085, 0.8612, 0.8872], ["O", 0.5255, 0.0662, 0.2265], ["Nb", 0.3847, 0.766, 0.6372], ["Nb", 0.1458, 0.8202, 0.0544], ["O", 0.3523, 0.3923, 0.7071], ["O", 0.6548, 0.0612, 0.8942], ["O", 0.6356, 0.0137, 0.4031], ["O", 0.0354, 0.3954, 0.1681], ["O", 0.4196, 0.258, 0.0172], ["P", 0.6466, 0.0369, 0.2842], ["Nb", 0.7425, 0.2896, 0.3584], ["O", 0.99, 0.4114, 0.9559], ["Nb", 0.6019, 0.9523, 0.5499], ["P", 0.9565, 0.4252, 0.0737], ["P", 0.746, 0.3301, 0.5803], ["O", 0.2945, 0.4044, 0.1154], ["O", 0.0522, 0.1703, 0.4199], ["Nb", 0.5596, 0.1557, 0.941], ["O", 0.2922, 0.8031, 0.0073], ["O", 0.5671, 0.2568, 0.3819], ["P", 0.7369, 0.3667, 0.9974], ["P", 0.4442, 0.006, 0.1306], ["Nb", 0.9743, 0.7325, 0.3893], ["P", 0.9288, 0.678, 0.1178], ["O", 0.8399, 0.3756, 0.665], ["O", 0.843, 0.7987, 0.3339], ["O", 0.2709, 0.8159, 0.7251], ["O", 0.3125, 0.7461, 0.5031], ["O", 0.4871, 0.4404, 0.1091], ["O", 0.3772, 0.1883, 0.4186], ["O", 0.0719, 0.2104, 0.6505], ["O", 0.0733, 0.6859, 0.694], ["O", 0.015, 0.1581, 0.187], ["O", 0.1647, 0.187, 0.0178], ["O", 0.2981, 0.6017, 0.3162], ["O", 0.4802, 0.0433, 0.0211], ["O", 0.7819, 0.2237, 0.514], ["O", 0.7421, 0.6071, 0.263], ["P", 0.3895, 0.3789, 0.0372], ["O", 0.4058, 0.1734, 0.623], ["O", 0.2429, 0.0781, 0.5157], ["O", 0.4658, 0.8801, 0.1342], ["O", 0.1985, 0.2362, 0.2608], ["O", 0.9495, 0.8062, 0.5318], ["O", 0.1249, 0.5108, 0.5834], ["O", 0.1846, 0.7533, 0.1846], ["O", 0.6918, 0.9386, 0.2152], ["O", 0.4479, 0.6519, 0.914], ["O", 0.0412, 0.4898, 0.7563], ["O", 0.4283, 0.6258, 0.6849], ["O", 0.8392, 0.5734, 0.8231], ["O", 0.0094, 0.72, 0.037], ["O", 0.8198, 0.7404, 0.1123], ["Nb", 0.8977, 0.4447, 0.8088], ["Nb", 0.0809, 0.0973, 0.562], ["O", 0.439, 0.0045, 0.498], ["O", 0.519, 0.8456, 0.6285], ["O", 0.6206, 0.0632, 0.6401], ["O", 0.5386, 0.4493, 0.7854], ["Nb", 0.405, 0.5242, 0.8025], ["O", 0.0861, 0.416, 0.4009], ["Nb", 0.4329, 0.7253, 0.0505], ["Nb", 0.1074, 0.849, 0.741], ["O", 0.8845, 0.3039, 0.3248], ["Nb", 0.2397, 0.7616, 0.344], ["O", 0.4573, 0.3576, 0.5267], ["O", 0.117, 0.9624, 0.1052], ["O", 0.6164, 0.7873, 0.3585], ["O", 0.9058, 0.5485, 0.0815], ["Nb", 0.6332, 0.5238, 0.1881], ["O", 0.3285, 0.0479, 0.153], ["O", 0.9488, 0.5754, 0.4565], ["O", 0.72, 0.1395, 0.2777], ["P", 0.4544, 0.2957, 0.4145], ["O", 0.8476, 0.3506, 0.0785]]}, "run_times": ["r²SCAN and HSE06 on the channel's crystal in our DFT code (8 atoms): 8 s on 16 vCPUs (Intel Xeon).", "melt and quench of the insulator on the channel with PET-MAD, 10 runs (278 atoms): 861 to 1,736 s each on 16 vCPUs (AMD EPYC, Intel Xeon).", "r²SCAN relaxation of the stack in our DFT code, 10 runs (374 atoms): 336 to 1,596 s each on 16 vCPUs (AMD EPYC, Intel Xeon).", "melt, quench and vibrations of the glass with PET-MAD, on its energy's gradient, 6 runs (105 atoms): 3,586 to 3,912 s each on 4 vCPUs (AMD EPYC).", "r²SCAN relaxation of the glass in our DFT code, 6 runs (105 atoms): 313 to 820 s each on 16 vCPUs (AMD EPYC, Intel Xeon).", "levels of the glass in our DFT code, once with HSE06 and twice with dielectric-dependent PBE0, 6 runs (105 atoms): 269 to 720 s each on 16 vCPUs (AMD EPYC, Intel Xeon)."]}